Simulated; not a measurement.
{"formula": "BaPtSnSi2", "space_group": "I4mm", "property": "Mössbauer parameters", "of": {"nucleus": "119Sn"}, "method": {"name": "r²SCAN", "program": "dft", "known_error": "In our tests its isomer shifts missed 27 measured ones by 0.12 mm/s on average, and its splittings were typically a quarter off, and too large for tin(II)."}, "notes": ["The parameters are for atoms at rest. Velocities are for the γ ray of 23.87 keV. The splitting has the sign of eQVzz, for the excited level's tabulated quadrupole moment Q of −132 mb (Stone, IAEA, INDC(NDS)-0833, 2021).", "The isomer shift is against CaSnO₃ or SnO₂, from the density at the nucleus by a straight line that is fitted to the measured shifts of 27 sites. How well it ranks similar crystals hasn't been tested.", "Spin–orbit coupling is left out, which can move the gradients at and beside Pt and Sn. In our tests it moved some heavy elements' by next to nothing, and Bi's in Bi₂Se₃ by over half."], "values": {"sites": {"Sn": {"isomer_shift_mm_per_s": 2.02, "quadrupole_splitting_mm_per_s": 0.54, "Vzz_1e21_V_per_m2": -6.54, "asymmetry": 0, "Vzz_axis": "along c (towards a neighbouring Pt)"}}}, "structure": {"cell": {"a": 4.598, "c": 10.534}, "sites": [["Ba", "2a", 0, 0, 0], ["Pt", "2a", 0, 0, 0.3395], ["Sn", "2a", 0, 0, 0.6042], ["Si", "4b", 0, 0.5, 0.2541]], "relaxed_in": "r²SCAN", "starting_structure": "a calculated one from the Open Quantum Materials Database"}, "ground_state": {"method": "r²SCAN", "program": "dft", "energy_above_hull_meV_per_atom": 95, "magnetic_order": "none"}, "notes_on_the_results": {"notes": ["By Löwdin's projections, Sn's valence shell holds 1.33 s and 2.64 p electrons, of which the p orbital along the axis of Vzz holds 0.97 electrons, and the two across it 0.84 each on average. These counts move charge from anions to cations, so they compare only between sites with like neighbours, and to about 0.03 electron. In our tests an imbalance of under 0.2 electron followed the gradient poorly. In a few test crystals an s electron was worth about +3.6 mm/s of shift, and a p electron −0.4."]}, "run_times": {"this_property": ["r²SCAN single point with electric field gradients (5 atoms, 3,888 k-points): 11 s on 16 vCPUs (AMD EPYC).", "r²SCAN single point with electric field gradients (5 atoms, 1,600 k-points): 18 s on 4 vCPUs (AMD EPYC).", "r²SCAN single point (5 atoms, 864 k-points): 19 s on 4 vCPUs (AMD EPYC).", "Together these used 5.4 vCPU-minutes."]}}